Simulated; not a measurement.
{"formula": "C15H13MnNO5", "space_group": "P-1", "property": "electric field gradients and quadrupole couplings", "method": {"name": "r²SCAN+rVV10", "program": "dft", "known_error": "In our tests on 74 crystals, none a known magnet or with a U, 83 quadrupole couplings lay typically 10% from the measured ones, but small ones can be far off, and in four salts with nearly degenerate d orbitals Fe's Mössbauer splittings were mostly 1.6 to 3 times too large."}, "notes": ["The gradients are for atoms at rest. Vzz is the tensor's principal value of largest size. A coupling is the size of eQVzz/h, for the isotope's tabulated quadrupole moment Q (Stone, IAEA, INDC(NDS)-0833, 2021). A site's number counts its element's sites in the structure's order.", "The gradients are those of the magnetic state, whose order, uneven filling of the orbitals or slight distortion can give a site a gradient or an asymmetry that the structure's symmetry forbids. Where it makes a site's atoms differ, the largest is given. An NQR line leaves out the hyperfine field of that order, which would split it.", "Our tests had no ²H, and no ¹⁴N in a molecule. Where water or a CH₃, NH₃ or NH₄ group turns, a measured coupling is an average, and can be far smaller.", "The remaining notes are on the crystal's structure and ground state.", "Without a U, the gap in r²SCAN+rVV10 of a compound with moments on an open d shell can be several times too narrow.", "r²SCAN+rVV10 can choose the wrong magnetic order, or give one to a crystal that really has none."], "values": {"sites": {"N": {"Vzz_1e21_V_per_m2": 5.09, "asymmetry": 0.29, "isotope": "14N", "quadrupole_coupling_size_MHz": 2.52, "highest_NQR_line_MHz": 2.07}, "H1": {"Vzz_1e21_V_per_m2": 2.86, "asymmetry": 0.04, "isotope": "2H", "quadrupole_coupling_size_MHz": 0.197, "highest_NQR_line_MHz": 0.15}, "H2": {"Vzz_1e21_V_per_m2": 2.85, "asymmetry": 0.11, "isotope": "2H", "quadrupole_coupling_size_MHz": 0.197, "highest_NQR_line_MHz": 0.153}, "H3": {"Vzz_1e21_V_per_m2": 2.78, "asymmetry": 0.03, "isotope": "2H", "quadrupole_coupling_size_MHz": 0.192, "highest_NQR_line_MHz": 0.146}, "H4": {"Vzz_1e21_V_per_m2": 2.79, "asymmetry": 0.06, "isotope": "2H", "quadrupole_coupling_size_MHz": 0.193, "highest_NQR_line_MHz": 0.148}, "H5": {"Vzz_1e21_V_per_m2": 2.83, "asymmetry": 0.04, "isotope": "2H", "quadrupole_coupling_size_MHz": 0.195, "highest_NQR_line_MHz": 0.148}, "H6": {"Vzz_1e21_V_per_m2": 2.77, "asymmetry": 0.03, "isotope": "2H", "quadrupole_coupling_size_MHz": 0.191, "highest_NQR_line_MHz": 0.145}, "H7": {"Vzz_1e21_V_per_m2": 2.85, "asymmetry": 0.04, "isotope": "2H", "quadrupole_coupling_size_MHz": 0.197, "highest_NQR_line_MHz": 0.15}, "H8": {"Vzz_1e21_V_per_m2": 2.83, "asymmetry": 0.04, "isotope": "2H", "quadrupole_coupling_size_MHz": 0.196, "highest_NQR_line_MHz": 0.149}, "H9": {"Vzz_1e21_V_per_m2": 2.79, "asymmetry": 0.05, "isotope": "2H", "quadrupole_coupling_size_MHz": 0.193, "highest_NQR_line_MHz": 0.147}, "H10": {"Vzz_1e21_V_per_m2": 2.89, "asymmetry": 0.04, "isotope": "2H", "quadrupole_coupling_size_MHz": 0.2, "highest_NQR_line_MHz": 0.152}, "H11": {"Vzz_1e21_V_per_m2": 2.83, "asymmetry": 0.11, "isotope": "2H", "quadrupole_coupling_size_MHz": 0.195, "highest_NQR_line_MHz": 0.152}, "H12": {"Vzz_1e21_V_per_m2": 2.9, "asymmetry": 0.04, "isotope": "2H", "quadrupole_coupling_size_MHz": 0.2, "highest_NQR_line_MHz": 0.152}, "H13": {"Vzz_1e21_V_per_m2": 2.77, "asymmetry": 0.04, "isotope": "2H", "quadrupole_coupling_size_MHz": 0.191, "highest_NQR_line_MHz": 0.145}, "Mn1": {"Vzz_1e21_V_per_m2": -3.66, "asymmetry": 0.71, "Vzz_axis": "towards a neighbouring O", "isotope": "55Mn", "quadrupole_coupling_size_MHz": 29.2, "highest_NQR_line_MHz": 8.11}, "Mn2": {"Vzz_1e21_V_per_m2": 4.13, "asymmetry": 0.24, "Vzz_axis": "at 86° to its shortest bond (to O)", "isotope": "55Mn", "quadrupole_coupling_size_MHz": 33.0, "highest_NQR_line_MHz": 9.79}, "C1": {"Vzz_1e21_V_per_m2": 3.13, "asymmetry": 0.21}, "C2": {"Vzz_1e21_V_per_m2": 1.0, "asymmetry": 0.38}, "C3": {"Vzz_1e21_V_per_m2": -2.71, "asymmetry": 0.07}, "C4": {"Vzz_1e21_V_per_m2": 2.83, "asymmetry": 0.32}, "C5": {"Vzz_1e21_V_per_m2": 3.3, "asymmetry": 0.06}, "C6": {"Vzz_1e21_V_per_m2": 2.81, "asymmetry": 0.01}, "C7": {"Vzz_1e21_V_per_m2": 3.48, "asymmetry": 0.31}, "C8": {"Vzz_1e21_V_per_m2": 3.16, "asymmetry": 0.09}, "C9": {"Vzz_1e21_V_per_m2": 3.27, "asymmetry": 0.16}, "C10": {"Vzz_1e21_V_per_m2": -2.7, "asymmetry": 0.01}, "C11": {"Vzz_1e21_V_per_m2": 0.99, "asymmetry": 0.21}, "C12": {"Vzz_1e21_V_per_m2": 3.16, "asymmetry": 0.09}, "C13": {"Vzz_1e21_V_per_m2": 3.56, "asymmetry": 0.36}, "C14": {"Vzz_1e21_V_per_m2": 3.21, "asymmetry": 0.06}, "C15": {"Vzz_1e21_V_per_m2": 2.85, "asymmetry": 0.29}, "O1": {"Vzz_1e21_V_per_m2": -13.9, "asymmetry": 0.55, "isotope": "17O", "quadrupole_coupling_size_MHz": 8.6, "highest_NQR_line_MHz": 2.45}, "O2": {"Vzz_1e21_V_per_m2": -12.5, "asymmetry": 0.65, "isotope": "17O", "quadrupole_coupling_size_MHz": 7.75, "highest_NQR_line_MHz": 2.17}, "O3": {"Vzz_1e21_V_per_m2": 26.2, "asymmetry": 0.46, "isotope": "17O", "quadrupole_coupling_size_MHz": 16.2, "highest_NQR_line_MHz": 4.68}, "O4": {"Vzz_1e21_V_per_m2": -12.7, "asymmetry": 0.58, "isotope": "17O", "quadrupole_coupling_size_MHz": 7.87, "highest_NQR_line_MHz": 2.23}, "O5": {"Vzz_1e21_V_per_m2": -12.5, "asymmetry": 0.62, "isotope": "17O", "quadrupole_coupling_size_MHz": 7.73, "highest_NQR_line_MHz": 2.18}}}, "structure": {"cell": {"a": 7.309, "b": 10.172, "c": 10.779, "alpha": 114.18, "beta": 104.28, "gamma": 96.36}, "sites": [["N", "2i", 0.1793, 0.7281, 0.9227], ["H", "2i", 0.0918, 0.577, 0.4826], ["H", "2i", 0.0222, 0.6849, 0.7185], ["H", "2i", 0.032, 0.7257, 0.4474], ["H", "2i", 0.0802, 0.3127, 0.8097], ["H", "2i", 0.192, -0.005, 0.3389], ["H", "2i", 0.2374, 0.661, 0.4156], ["H", "2i", 0.2513, 0.2883, 0.4607], ["H", "2i", 0.3614, 0.5678, 0.1972], ["H", "2i", 0.2028, 0.3889, 0.0818], ["H", "2i", 0.3585, 0.0496, 0.5938], ["H", "2i", 0.3395, 0.7686, 0.1254], ["H", "2i", 0.3637, 0.5205, 0.6935], ["H", "2i", 0.4299, 0.4304, 0.0641], ["Mn", "1a", 0, 0, 0], ["Mn", "1d", 0.5, 0, 0], ["C", "2i", 0.0342, 0.4811, 0.7414], ["C", "2i", 0.0869, 0.626, 0.4095], ["C", "2i", 0.0731, 0.6327, 0.7854], ["C", "2i", 0.0932, 0.0321, 0.6432], ["C", "2i", 0.1095, -0.0034, 0.4103], ["C", "2i", 0.1096, 0.4307, 0.8409], ["C", "2i", 0.1916, 0.0637, 0.7962], ["C", "2i", 0.2015, 0.0285, 0.552], ["C", "2i", 0.2215, 0.5307, 0.9816], ["C", "2i", 0.2534, 0.6808, 0.0205], ["C", "2i", 0.3083, 0.4779, 0.088], ["C", "2i", 0.3596, 0.3818, 0.4788], ["C", "2i", 0.3682, 0.2326, 0.23], ["C", "2i", 0.4225, 0.5103, 0.6081], ["C", "2i", 0.4368, 0.3709, 0.3698], ["O", "2i", 0.0949, 0.1028, 0.8821], ["O", "2i", 0.2008, 0.1546, 0.1975], ["O", "2i", 0.2146, 0.8724, 0.9632], ["O", "2i", 0.3638, 0.049, 0.8277], ["O", "2i", 0.4803, 0.2047, 0.1559]], "relaxed_in": "r²SCAN+rVV10", "starting_structure": "a measured one from the Crystallography Open Database"}, "ground_state": {"method": "r²SCAN+rVV10", "program": "dft", "energy_above_hull_meV_per_atom": 205, "magnetic_order": "ferrimagnetic"}, "notes_on_the_results": {"notes": ["By Löwdin's projections, Mn1's d orbitals hold 5.20 electrons, and dxy + dx²−y² − (dxz + dyz)/2 − dz² is −0.03, with z along the axis of Vzz; Mn2's d orbitals hold 5.20 electrons, and dxy + dx²−y² − (dxz + dyz)/2 − dz² is +0.05, with z along the axis of Vzz. These counts move charge from anions to cations, so they compare only between sites with like neighbours, and to about 0.03 electron. A positive imbalance makes Vzz more positive, but uneven p orbitals, which aren't counted, often outweigh it.", "The remaining notes are on the crystal's structure and ground state.", "Its opposed Mn moments are equal, as in an antiferromagnet, and it counts as ferrimagnetic only because no symmetry relates their sites."]}, "run_times": {"this_property": ["r²SCAN+rVV10 single point with electric field gradients (70 atoms, 80 k-points, spin-polarised): 2.2 min on 16 vCPUs (AMD EPYC).", "r²SCAN+rVV10 single point (70 atoms, 80 k-points, spin-polarised): 3.0 min on 16 vCPUs (AMD EPYC).", "Together these used 83 vCPU-minutes."]}}